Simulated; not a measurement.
{"formula": "NaCeSn2Br8", "space_group": "P2/m", "property": "Mössbauer parameters", "of": {"nucleus": "119Sn"}, "method": {"name": "r²SCAN", "program": "dft", "known_error": "In our tests its isomer shifts missed 27 measured ones by 0.12 mm/s on average, and its splittings were typically a quarter off, and too large for tin(II)."}, "notes": ["The parameters are for atoms at rest. Velocities are for the γ ray of 23.87 keV. They are calculated without the U, on the structure and in the magnetic order that r²SCAN+U gave. The splitting has the sign of eQVzz, for the excited level's tabulated quadrupole moment Q of −132 mb (Stone, IAEA, INDC(NDS)-0833, 2021).", "The hyperfine field rests on the calculated magnetic order, leaves out its orbital and dipolar parts, and isn't given as a value. At Sb in Pd₂MnSb it was 15% too large (Phys. Rev. C 13, OSTI 7362589).", "The isomer shift is against CaSnO₃ or SnO₂, from the density at the nucleus by a straight line that is fitted to the measured shifts of 27 sites. How well it ranks similar crystals hasn't been tested.", "Spin–orbit coupling is left out, which can move the gradients at and beside Ce and Sn. In our tests it moved some heavy elements' by next to nothing, and Bi's in Bi₂Se₃ by over half.", "The gradients are those of the magnetic state, whose order, uneven filling of the orbitals or slight distortion can give a site a gradient or an asymmetry that the structure's symmetry forbids.", "The remaining notes are on the crystal's structure and ground state.", "In our tests on UO₂, CeO₂ and CeF₃, the gap in r²SCAN+U was about 1 to 3 eV too narrow (against the measured gaps in Chen and Kaltsoyannis, J. Phys. Chem. C 126, 11426, 2022; Lukens et al., Chemical Science, 2023; and Itoh et al., Journal of Luminescence, 2009).", "r²SCAN+U can choose the wrong magnetic order, or give one to a crystal that really has none."], "caution": "The crystal's structure or ground state is in some doubt; see the notes after the results.", "structure": {"cell": {"a": 6.77, "b": 8.775, "c": 7.144, "beta": 91.1}, "sites": [["Na", "1a", 0, 0, 0], ["Ce", "1b", 0, 0.5, 0], ["Sn", "2l", 0.5, 0.2395, 0.5], ["Br", "2m", 0.2645, 0, 0.6528], ["Br", "2n", 0.2407, 0.5, 0.665], ["Br", "4o", 0.2423, 0.2511, 0.1541]], "relaxed_in": "r²SCAN+U (U = 1 eV on Ce)", "starting_structure": "a calculated one from the Alexandria database"}, "values": {"sites": {"Sn": {"isomer_shift_mm_per_s": 4.21, "quadrupole_splitting_mm_per_s": 0.3, "Vzz_1e21_V_per_m2": -3.48, "asymmetry": 0.58, "Vzz_axis": "along b", "contact_hyperfine_field_T": null}}}, "ground_state": {"method": "r²SCAN+U", "program": "dft", "energy_above_hull_meV_per_atom": 35, "magnetic_order": "ferromagnetic", "kind_of_order_is_decided_in_this_method": false}, "notes_on_the_results": {"notes": ["At Sn the calculation gives a contact hyperfine field of −2.4 T, counted as positive along the crystal's net spin moment.", "By Löwdin's projections, Sn's valence shell holds 1.96 s and 1.39 p electrons, of which the p orbital along the axis of Vzz holds 0.49 electrons, and the two across it 0.45 each on average. These counts move charge from anions to cations, so they compare only between sites with like neighbours, and to about 0.03 electron. In our tests an imbalance of under 0.2 electron followed the gradient poorly. In a few test crystals an s electron was worth about +3.6 mm/s of shift, and a p electron −0.4.", "The remaining notes are on the crystal's structure and ground state.", "The magnetic order is undecided, since the lowest states are too close to rank with confidence.", "The electrons with a U may settle in several states, and this is the lowest that a search found in this cell."]}, "run_times": {"this_property": ["r²SCAN single point (12 atoms, 24 k-points, spin-polarised): 48 s on 4 vCPUs (Intel Xeon).", "r²SCAN single point, 2 runs (12 atoms, 96 k-points, spin-polarised): 54 to 59 s each on 16 vCPUs (Intel Xeon).", "r²SCAN single point with electric field gradients (12 atoms, 96 k-points, spin-polarised): 51 s on 16 vCPUs (Intel Xeon).", "Together these used 47 vCPU-minutes."]}}